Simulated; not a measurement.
{"step": "Zn(C2H5)F* → ZnF* + C2H5*", "face": "Ir(111)", "about": "Part of a network of reactions for the thermal atomic layer deposition of Ir on itself. The slab was cut from the crystal at rev-vdW-DF2's lattice (a = 3.859 Å), and is 11.1 Å thick, with its lowest 67% of atoms held. In rev-vdW-DF2's tests of this slab with Cl, CO and an adatom, a finer k-mesh than the energies' moved an energy of adsorption by up to 0.02 eV (1.0%), a wider cell (where the site was the same) by 0.05 eV (2.3%), and more held layers by 0.06 eV (2.9%), where the percentages are of those energies' mean size.", "method": "Plane-wave PAW DFT in our DFT code. rev-vdW-DF2 made the structures and vibrations, from starts that learned potentials proposed, and r²SCAN+rVV10, optB88-vdW and RPBE are single points on those structures. optB88-vdW is close kin to rev-vdW-DF2, so their agreement shows little, and RPBE has no dispersion, so it binds large fragments too weakly. A star marks what is adsorbed. Each fragment is alone in its cell on a clean face, where a film that grows is crowded and rough. Energies are electronic, with no zero-point energy unless they say so. The slab is Ir96, with its lowest 64 atoms held, in a cell of 1.03 nm² by 30 Å, with a dipole correction. Its k-mesh is 2×2 shifted for structures and 3×3 shifted for energies, which are extrapolated from a Gaussian smearing of 0.2 eV. Each energy had a search for lower electronic states. rev-vdW-DF2's also tested for a magnet, and the other methods have spin only where it found one. Wavenumbers are with the slab held still, so by the reduced mass the stretch of a bond to one of its atoms is too low, by up to about half where that atom is much the lighter. Reactants and products are each at their lowest found, and apart, from runs that aren't among those timed here. Free molecules and solids were relaxed in rev-vdW-DF2 too, in cells and meshes of their own, and each method has one cutoff for them and the slab. Atoms count as bonded within 1.22 times the sum of their covalent radii plus 0.1 Å, and hollows of different stacking aren't told apart.", "search": "The learned potential PET-MAD began 18 scans and 40 guesses with the bonds half made, and refined the lowest, which it also tried at 24 other places. Another learned potential climbed from 32 copies of the lowest tops. DFT tried 4 of the lowest paths, and a lower one may exist. Moves between sites and conformers are taken to be faster than the step. One calculator jumped between all these structures, which is the likely cause of any warning on its trajectory's energy.", "known_errors": ["Against 15 barriers of small molecules on Ru, Rh, Ir and NiAl, derived from measurements (three are those of functionals that match molecular beams, one of them RPBE), the mean absolute error was 0.41 eV (46% of the mean size) in rev-vdW-DF2, 0.50 (55%) in r²SCAN+rVV10, 0.35 (39%) in optB88-vdW and 0.16 (18%) in RPBE. On average rev-vdW-DF2 put the 7 from the gas 0.56 eV (77%) too low, the 5 splittings on the surface 0.29 eV (31%) too low and the 3 recombinations 0.28 eV (22%) too high. In rev-vdW-DF2, 29 differences between them of over 0.2 eV (0.87 on average) were 58% off, and 86% had the right sign. So rev-vdW-DF2 missed our pass mark (0.2 eV and 25%, with differences under 50% off and 85% right in sign). RPBE met it. Trends between faces are barely tested. No measured case had a halogen, a precursor or a large ligand, or was on Mo or a silicide.", "In all 26 whole reactions that were checked against tabulated enthalpies (of metal halides, carbonyls and RuO₄), all four methods put the way from the gaseous precursor to the film too far uphill, by a mean 1.6 to 1.9 eV a molecule (47% to 57% of the mean size). Their spread doesn't show this error, and how it's shared among the steps is unknown.", "A random 162 steps were searched again on PET-MAD alone, about three times as hard and from another seed. In rev-vdW-DF2 its top was over 0.1 eV lower (about 14% of a typical barrier) in 24, and that much higher in 11. Only 10 of the lower ones were converged saddles that lead to the products, and those were at most 0.5 eV lower.", "As a test of the program alone, VASP made r²SCAN+rVV10 single points on the same structures for 1099 steps of smaller fragments without spin. Its barriers differed from our DFT code's by a mean 0.004 eV (0.6% of their mean size), and by at most 0.03."], "outcome": "The top is a saddle that was converged on DFT's forces, with a negative curvature along its mode. DFT relaxations from its two sides gave the structures before and after it. Those could stop at 0.05 eV/Å, so either may be a shelf and no true minimum.", "top_above_the_reactants_eV": {"rev-vdW-DF2": 0.3, "r²SCAN+rVV10": 0.18, "optB88-vdW": 0.35, "RPBE": 0.55, "range": "0.37 eV, 107% of their mean size (0.17 eV without RPBE)"}, "top_above_the_free_molecule_eV": {"rev-vdW-DF2": -1.03, "r²SCAN+rVV10": -1.58, "optB88-vdW": -1.04, "RPBE": 0.15, "range": "1.73 eV, 182% of their mean size (0.55 eV without RPBE)", "signs": "differ, but only by RPBE's"}, "reaction_energy_eV": {"rev-vdW-DF2": -0.78, "r²SCAN+rVV10": -0.77, "optB88-vdW": -0.73, "RPBE": -0.71, "range": "0.07 eV, 9% of their mean size (0.05 eV without RPBE)", "signs": "agree"}, "rates": {"about": "By transition-state theory, at kT/h over the highest in free energy of the top and the two sides, with no tunnelling, diffusion or count of equivalent paths. Where two fragments meet, a constant is per site, and is to be multiplied by both coverages. The adsorbate's atoms vibrate harmonically on a rigid slab, with imaginary modes and those under 50 cm⁻¹ raised to that, which understates the entropy of what is loosely bound.", "°C": [200, 300, 400], "forward": {"rev-vdW-DF2_zero_point_change_to_the_top_eV": -0.02, "rev-vdW-DF2_prefactor_over_the_top_at_300_°C_per_s": "5.3e+11", "log10_rate_constant_per_s": {"rev-vdW-DF2": [8.7, 9.3, 9.6], "r²SCAN+rVV10": [9.9, 10.3, 10.5], "optB88-vdW": [8.2, 8.8, 9.3], "RPBE": [6.0, 7.0, 7.8], "range": [3.9, 3.3, 2.7], "range_without_RPBE": [1.7, 1.5, 1.2]}}, "backward": {"rev-vdW-DF2_zero_point_change_to_the_top_eV": -0.03, "rev-vdW-DF2_prefactor_over_the_top_at_300_°C_per_s": "7.2e+11", "log10_rate_constant_per_s": {"rev-vdW-DF2": [0.6, 2.6, 4.0], "r²SCAN+rVV10": [1.9, 3.7, 4.9], "optB88-vdW": [0.6, 2.6, 4.0], "RPBE": [-1.3, 1.0, 2.6], "range": [3.2, 2.7, 2.3], "range_without_RPBE": [1.3, 1.1, 0.9]}}, "from_the_gas": {"about": "Of an ideal gas that is trapped at every collision, and then either leaves or takes this step, on 15 sites a nm².", "collisions_per_site_and_s_at_10_Pa": [7600.0, 6900.0, 6400.0], "log10_chance_per_collision": {"rev-vdW-DF2": [0.0, 0.0, 0.0], "r²SCAN+rVV10": [0.0, 0.0, 0.0], "optB88-vdW": [0.0, 0.0, 0.0], "RPBE": [-6.2, -5.8, -5.5], "range": [6.2, 5.8, 5.5], "range_without_RPBE": [0.0, 0.0, 0.0]}}}, "in_rev-vdW-DF2": {"apart": {"Zn(C2H5)F*": "Zn to 2 Ir; F to 1 Ir", "ZnF*": "Zn to 3 Ir", "C2H5*": "C to 1 Ir"}, "along_the_path": {"before": {"eV_against_the_top_on_the_structures_mesh": -0.24, "parting_Zn1–C2_Å": 1.98, "bonded": "Zn to 2 Ir; F to 1 Ir"}, "top": {"eV_against_the_top_on_the_structures_mesh": 0.0, "parting_Zn1–C2_Å": 2.07, "bonded": "Zn to 3 Ir; F to 1 Ir"}, "after": {"eV_against_the_top_on_the_structures_mesh": -1.09, "parting_Zn1–C2_Å": 3.58, "bonded": "Zn to 3 Ir; C to 1 Ir"}}, "at_the_top": {"bonds_to_the_slab_Å": {"Zn1–Ir(s)": [2.51, 2.53, 2.81], "F9–Ir(s)": [2.19]}, "own_bonds_Å": {"Zn1–C2": 2.07, "C2–H3": 1.1, "C2–H4": 1.11, "C2–C5": 1.52, "C5–H6": 1.1, "C5–H7": 1.1, "C5–H8": 1.1, "Zn1–F9": 1.98}, "bader_charge_e": -0.01, "bader_charges_e": {"Zn1": 0.79, "C2": -0.27, "H3": 0.04, "H4": 0.01, "C5": 0.03, "H6": 0.02, "H7": 0.01, "H8": 0.01, "F9": -0.67}, "work_function_eV": {"clean": 5.75, "with_it": 5.08}, "d_band_centre_of_the_bonded_atoms_when_clean_eV": -2.13, "largest_move_of_a_slab_atom_Å": 0.11, "wavenumbers_cm-1": "115i 23 71 86 103 121 138 190 223 239 379 399 494 850 909 993 1075 1175 1352 1375 1417 1431 2852 2909 2961 2993 3012", "structure_Å": "Zn1 0.00 0.00 2.06; C2 1.48 -1.21 2.84; H3 2.48 -1.34 2.41; H4 1.61 -0.39 3.58; C5 0.89 -2.48 3.43; H6 -0.14 -2.34 3.80; H7 0.87 -3.29 2.69; H8 1.51 -2.82 4.27; F9 -1.75 -0.90 2.24; Ir(s) 1.17 -1.05 0.08; Ir(s) -0.27 1.43 0.02; Ir(s) -1.68 -1.02 0.05"}}, "notes": ["No barrier was sought between the gas and its adsorbed state."], "run_times": ["a search for a fragment's poses with the learned potential PET-MAD (105 atoms): 617 s on 16 vCPUs (Intel Xeon).", "a search for a step's saddles with the learned potential PET-MAD (105 atoms): 1,917 s on 16 vCPUs (AMD EPYC).", "rev-vdW-DF2 search for a saddle and its ends in our DFT code, with the learned potential PET-MAD choosing the steps, 2 runs (105 atoms): 910 to 1,701 s each on 16 vCPUs (AMD EPYC).", "rev-vdW-DF2 relaxation of a slab in our DFT code (96 atoms): 58 s on 16 vCPUs (AMD EPYC).", "rev-vdW-DF2 single point on a slab in our DFT code, with a search for lower electronic states, 3 runs (96 to 105 atoms): 37 to 537 s each on 16 vCPUs (AMD EPYC).", "r²SCAN+rVV10 single point on a slab in our DFT code, with a search for lower electronic states, 2 runs (96 to 105 atoms): 276 to 337 s each on 16 vCPUs (AMD EPYC).", "optB88-vdW single point on a slab in our DFT code, with a search for lower electronic states, 2 runs (96 to 105 atoms): 70 to 133 s each on 16 vCPUs (AMD EPYC, Intel Xeon).", "RPBE single point on a slab in our DFT code, with a search for lower electronic states, 2 runs (96 to 105 atoms): 52 to 97 s each on 16 vCPUs (AMD EPYC, Intel Xeon).", "searches for saddles and their ends with a learned potential, and not DFT (105 atoms): 20 s on one shared H100.", "rev-vdW-DF2 force constants of an adsorbate by finite differences in our DFT code, 2 runs (105 atoms): 659 to 805 s each on 16 vCPUs (AMD EPYC)."]}